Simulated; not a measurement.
{"formula": "BaCu2F8", "space_group": "C2", "property": "piezoelectric response", "method": {"name": "r²SCAN, from the Berry phases and stresses of strained cells, the Born charges and the vibrations at Γ, at 0 K", "program": "dft", "known_error": "In our tests of r²SCAN on three crystals like wurtzite, d₃₃ was 2 to 20% from the measured one, and a soft crystal's coefficients, or those whose electrons' and atoms' parts largely cancel, can be much further off."}, "notes": ["The coefficients are the independent ones of one domain, in Voigt's notation, with x along a and y in the plane of a and b. e is for a held strain, and d for a free crystal. Both change sign in the inverted crystal.", "The remaining notes are on the crystal's structure and ground state.", "In our tests on oxides and fluorides of Cu or Ag that is beyond divalent, the gap in r²SCAN was typically 45 to 65% narrower than HSE06's, which may itself be too wide."], "structure": {"cell": {"a": 12.422, "b": 5.166, "c": 5.544, "beta": 112.14}, "sites": [["Ba", "2a", 0, 0, 0], ["Cu", "4c", 0.2479, 0.0694, 0.7447], ["F", "4c", 0.1072, 0.1801, 0.6924], ["F", "4c", 0.1096, 0.4564, 0.1944], ["F", "4c", 0.1922, 0.9054, 0.4419], ["F", "4c", 0.1947, 0.7482, 0.9613]], "relaxed_in": "r²SCAN", "starting_structure": "a calculated one from the Alexandria database"}, "values": {"largest_longitudinal_e_C_per_m2": 0.39, "largest_longitudinal_d_pC_per_N": 12.6, "largest_shear_d_pC_per_N": 17.0, "size_of_hydrostatic_d_pC_per_N": 8.9, "largest_longitudinal_g_mV_m_per_N": 178, "largest_thickness_coupling_k2_percent": 5.2, "largest_shear_thickness_coupling_k2_percent": 3.9, "largest_clamped_film_e31f_C_per_m2": 0.27, "largest_harvesting_figure_GPa": 1.1, "e_C_per_m2": {"e14": -0.02, "e16": -0.01, "e21": 0.21, "e22": 0.39, "e23": 0.04, "e25": -0.03, "e34": 0.04, "e36": -0.14}, "d_pC_per_N": {"d14": -1.0, "d16": -0.8, "d21": 3.9, "d22": 12.6, "d23": -7.6, "d25": -2.1, "d34": 0.7, "d36": -13.1}, "elastic_constants_GPa": {"C11": 66.3, "C12": 15.1, "C13": 28.4, "C22": 42.3, "C23": 25.3, "C33": 48.1, "C44": 25.5, "C55": 25.4, "C66": 10.6, "C15": 10.1, "C25": 5.2, "C35": 10.0, "C46": -2.0}}, "ground_state": {"method": "r²SCAN", "program": "dft", "energy_above_hull_meV_per_atom": 64, "magnetic_order": "none"}, "notes_on_the_results": {"notes": ["The longitudinal e is largest in size along b, at +0.39 C/m². Of that, −0.09 comes from the electrons with the atoms held, and +0.48 from the atoms' shifts, to which the vibration at 83 cm⁻¹ (55% Ba, 29% F and 16% Cu, by kinetic energy) gives +0.35.", "A plate's most nearly longitudinal thickness vibration has a coupling k² of up to 5.2%, with the plate's normal along b. Along it, the static permittivity with the cell held is 7.3, and the stiffness against stretching is 42 GPa. A shear thickness vibration's k² is up to 3.9%, with the normal along (x, y, z) = (−0.10, 0.87, 0.49). Its motion is along (x, y, z) = (0.38, −0.56, 0.73), with an e of 0.18 C/m² in size and a stiffness at zero field of 12.1 GPa. The static permittivity along that normal is 7.3.", "In a film that its substrate holds in the plane, the transverse coefficient e₃₁,f, which is the charge on its faces for a stretch in the plane, is up to 0.27 C/m² in size, with the film's normal along (x, y, z) = (0.17, 0.62, 0.77). With that normal, e₃₁,f is +0.27 C/m² for a stretch along (x, y, z) = (0.73, −0.60, 0.33), against +0.06 for one across that. Of the +0.27, −0.05 comes from the electrons with the atoms held, and +0.32 from the atoms' shifts, to which the vibration at 70 cm⁻¹ (77% F and 19% Ba, by kinetic energy) gives +0.16. The harvesting figure e₃₁,f²/ε is up to 1.1 GPa, with the normal along (x, y, z) = (0.19, 0.61, 0.76), where the film's relative permittivity is 7.4.", "In size, the largest longitudinal d is 12.6 pC/N, along b. The largest voltage coefficient g of a plate with electrodes on its faces, which is d over the free crystal's permittivity, both along its normal, is 178 mV m/N, along b. The largest shear coefficient of any cut is 17.0 pC/N in size, with the field along (x, y, z) = (0.00, 0.80, 0.60), and the shear in a plane that contains the field. The hydrostatic coefficient, which is the polarisation that an equal pressure on all sides gives, is 8.9 pC/N in size. For a field along the polar axis, in whichever sense gives the larger result, the least of the three principal strain coefficients is −7.7 pC/N."]}, "run_times": {"this_property": ["r²SCAN DFPT Γ-point phonons, permittivity and Born charges with their ground state (11 atoms, 128 k-points, further k-points of its own for the field's response): 59 s on 16 vCPUs (AMD EPYC).", "r²SCAN single point with Berry-phase polarisation, 5 runs (11 atoms, 294 k-points): 33 to 40 s each on 4 vCPUs (AMD EPYC), summing to 3.0 min.", "r²SCAN single point with Berry-phase polarisation, 4 runs (11 atoms, 294 k-points): 15 to 17 s each on 16 vCPUs (AMD EPYC), summing to 64 s.", "Together these used 45 vCPU-minutes."]}}